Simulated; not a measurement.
{"formula": "ScTi5Co6", "space_group": "Immm", "property": "Bader charges", "method": {"name": "r²SCAN, with Bader's analysis of the density", "program": "our DFT code", "known_error": "In our tests on over 100 crystals, our DFT code's and VASP's mean charges of an element differed by 0.01 e in the median, and by about 0.3 e at most, in perchlorates, where our DFT code's match a calculation with all the electrons."}, "notes": ["A Bader charge is not an oxidation state: in a salt it's usually smaller, and in an alloy it also counts how the atoms share the space.", "Our own script averages the atoms' charges, and gives any maximum of the density on a bond between two like atoms of a non-metal or metalloid to those atoms.", "Electrons between the atoms, as in an electride, count as an atom's unless the density has a maximum there.", "The remaining notes are on the crystal's structure and ground state.", "r²SCAN puts the magnetic metals Cr, Fe and Co too low in energy beside many of their compounds, so one that has been made can seem unstable, most of all where that element is among its competing phases.", "r²SCAN can give a metal moments that are too large, or that the real one lacks, and can choose the wrong order."], "values": {"mean_charges_e": {"Sc": 1.46, "Ti": 1.31, "Co": -1.34}, "mean_basin_volumes_Å3": {"Sc": 9.9, "Ti": 10.1, "Co": 17.3}}, "structure": {"cell": {"a": 4.258, "b": 6.042, "c": 12.779}, "sites": [["Sc", "2a", 0, 0, 0], ["Ti", "2d", 0.5, 0, 0.5], ["Ti", "4i", 0, 0, 0.3333], ["Ti", "4j", 0.5, 0, 0.1676], ["Co", "4h", 0, 0.238, 0.5], ["Co", "8l", 0, 0.2559, 0.1709]], "relaxed_in": "r²SCAN", "starting_structure": "a calculated one from the Alexandria database"}, "ground_state": {"method": "r²SCAN", "program": "our DFT code", "energy_above_hull_meV_per_atom": 12, "magnetic_order": "ferromagnetic"}, "run_times": {"this_property": ["Our DFT code, r²SCAN single point with Bader charges (12 atoms, 540 k-points, spin-polarised): 38 s on 16 vCPUs (AMD EPYC)."]}}